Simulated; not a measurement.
{"formula": "SmCrO3", "space_group": "Pnma", "property": "relaxed structure and ground state", "method": {"name": "PBE", "program": "our DFT code", "in_general": "The crystal is relaxed with density functional theory in our DFT code, a plane-wave PAW code, using PBE, a GGA functional, with spin. DFT starts from a learned potential's guess (PET-MAD or PET-OMat) where that lies near the starting structure, and from the starting structure too where the guess goes far. A few collinear magnetic orders are tried wherever a moment survives, and the relaxation keeps the starting symmetry unless such an order lowers it. All this is at 0 K, for perfectly ordered crystals, without zero-point energy, spin–orbit coupling, a Hubbard U or long-range dispersion forces.", "caveats": ["Sm's empty 4f level may really lie below the conduction band, and narrow the gap.", "Holding 4f in the core can leave false steps in formation energy against La and Lu, which keep it in the valence. We haven't measured them in PBE. A frozen 4f shell overstates the lanthanides' contraction. In our r²SCAN tests against measured cells, insulators' volumes were typically 2% too large with Pr or Nd and 1 to 2% too small with Dy to Tm, against 0.5% too large with Y, La or Lu.", "Our PAW files hold the 4f electrons of Sm in the core, as those of a trivalent ion, so its 4f moments and levels are left out unless a method treats that shell by name."]}, "notes": ["Sm is calculated as trivalent, with its 4f electrons held in the core, so their moment and levels are left out. Its PAW file is pslibrary's, regenerated by Quantum ESPRESSO 7.5's atomic code with an added f projector that was set by agreement with VASP.", "Holding 4f in the core can leave false steps in formation energy against La and Lu, which keep it in the valence. We haven't measured them in PBE. A frozen 4f shell overstates the lanthanides' contraction. In our r²SCAN tests against measured cells, insulators' volumes were typically 2% too large with Pr or Nd and 1 to 2% too small with Dy to Tm, against 0.5% too large with Y, La or Lu. Sm's empty 4f level may really lie below the conduction band, and narrow the gap."], "structure": {"cell": {"a": 5.577, "b": 7.677, "c": 5.362}, "sites": [["Sm", "4c", 0.0594, 0.25, 0.4854], ["Cr", "4a", 0, 0, 0], ["O", "4c", 0.4748, 0.25, 0.5908], ["O", "8d", 0.2046, 0.5475, 0.7016]], "relaxed_in": "PBE", "starting_structure": "a calculated one from the Materials Project", "before_relaxation": {"space_group": "Pnma", "cell": {"a": 5.547, "b": 7.654, "c": 5.352}, "sites": [["Sm", "4c", 0.058, 0.25, 0.4856], ["Cr", "4a", 0, 0, 0], ["O", "4c", 0.474, 0.25, 0.5926], ["O", "8d", 0.2038, 0.5486, 0.7014]]}}, "values": {"volume_Å3_per_atom": 11.48, "density_g_per_cm3": 7.24, "formation_energy_eV_per_atom": -2.749, "band_gap_eV": 1.49, "least_direct_gap_eV": 1.52, "magnetic_order_without_4f_moments": "antiferromagnetic", "net_spin_moment_without_4f_moments_μB_per_formula_unit": 0.0, "largest_atomic_spin_moment_without_4f_moments_μB": 2.25}, "notes_on_the_results": {"notes": ["Relaxed SmCrO₃: space group Pnma, 20 atoms in the primitive cell, 11.48 Å³ per atom, 7.24 g/cm³", "Neighbours: Sm has 8 O at 2.32 to 2.69 Å [1 more O at 3.13 Å]. Cr has 6 O (2 at 1.99 and 4 at 2.00 Å) [CrO₆ octahedron]. O1 has 2 Cr at 1.99 Å (150° apart) and 2 Sm at 2.32 and 2.38 Å. O2 has 2 Cr at 2.00 Å (150° apart) and 3 Sm (1 at 2.36, 1 at 2.54 and 1 at 2.69 Å). The shortest Sm–Cr distance is 3.12 Å, Sm–Sm 3.76 Å and Cr–Cr 3.84 Å.", "Formation energy: −2.749 eV per atom, from rhombohedral Sm (space group R-3m), antiferromagnetic bcc Cr (space group Im-3m) and O₂ molecules.", "Magnetism: antiferromagnetic, with no net moment. Spins are opposed in all of the Cr–Cr pairs at 3.84 Å and in all at 3.87 Å. The spins form alternating (110) layers, 2.3 Å apart. The pairs that O bridges at over 140° are Cr–O–Cr at 3.84 Å (150°) and 3.87 Å (150°), all opposed. The moments within atomic spheres, whose radii are about 0.4 of each atom's shortest bond and so grow with it, are Cr ±2.25 μB. Sm's 4f moment is left out, since its 4f electrons are held in the core.", "This is the lowest state found from 18 collinear starts. On the structure relaxed from parallel spins, rougher runs with fewer k-points give the states these energies in meV per Cr, by the share of Cr–Cr pairs that are opposed: this order (all at 3.85 Å, all at 3.88 Å and none at 5.37 Å), −53; half at 3.85 Å, all at 3.88 Å and none at 5.37 Å, −44; all at 3.85 Å, half at 3.88 Å and all at 5.37 Å, −38; none at 3.85 Å, all at 3.88 Å and none at 5.37 Å, −37; parallel, 0. With each relaxed and with the full k-points, this state lies 58 meV per Cr below parallel spins. The list leaves out further states, from −37 up.", "Band gap (PBE): 1.49 eV, indirect, from the zone-boundary point k = (0.5, 0, 0.5) to Γ. The least direct gap is 1.52 eV, at Γ. Here k is in the reciprocal axes of the conventional cell."]}, "run_times": {"this_calculation": ["The learned potential PET-OMat, first guess at the structure, which DFT may not use (20 atoms): 10 s on 4 vCPUs (AMD EPYC).", "Our DFT code, PBE single point, 22 runs: from 3 s (20 atoms, 24 k-points, light settings) to 76 s (20 atoms, 180 k-points, spin-polarised) on 4 vCPUs, summing to 6.0 min.", "Our DFT code, PBE single point (20 atoms, 180 k-points, spin-polarised): 13 s on 16 vCPUs (AMD EPYC).", "Our DFT code, PBE relaxation (20 atoms, 36 k-points, spin-polarised, 6 steps): 92 s on 4 vCPUs (Intel Xeon).", "Our DFT code, PBE relaxation, 2 runs (spin-polarised, 6 steps): 18 s (20 atoms, 36 k-points) and 2.9 min (40 atoms, 24 k-points) on 16 vCPUs.", "Our DFT code, PBE single point with band energies, 3 runs (20 atoms, 180 k-points, spin-polarised): from 12 s (bands at 15 k-points) to 36 s (bands at 100 k-points) on 16 vCPUs, summing to 80 s.", "Together these used 1.8 vCPU-hours."]}}